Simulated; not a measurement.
{"formula": "Na5ReO6", "space_group": "C2/m", "property": "Bader charges", "method": {"name": "r²SCAN, with Bader's analysis of the density", "program": "our DFT code", "known_error": "In our tests on over 100 crystals, our DFT code's and VASP's mean charges of an element differed by 0.01 e in the median, and by about 0.3 e at most, in perchlorates, where our DFT code's match a calculation with all the electrons."}, "notes": ["A Bader charge is not an oxidation state: in a salt it's usually smaller, and in an alloy it also counts how the atoms share the space.", "Our own script averages the atoms' charges, and gives any maximum of the density on a bond between two like atoms of a non-metal or metalloid to those atoms.", "The values leave out spin–orbit coupling.", "The remaining notes are on the crystal's structure and ground state.", "The gap in r²SCAN is typically 20 to 30% too narrow, by our tests."], "structure": {"cell": {"a": 5.639, "b": 9.668, "c": 5.564, "beta": 110.62}, "sites": [["Na", "2a", 0, 0, 0], ["Na", "4g", 0, 0.3271, 0], ["Na", "4h", 0, 0.1662, 0.5], ["Re", "2d", 0, 0.5, 0.5], ["O", "4i", 0.2968, 0, 0.7045], ["O", "8j", 0.2088, 0.3613, 0.7136]], "relaxed_in": "r²SCAN", "starting_structure": "a calculated one from the Materials Project"}, "values": {"mean_charges_e": {"Na": 0.87, "Re": 3.09, "O": -1.24}, "mean_basin_volumes_Å3": {"Na": 7.9, "Re": 8.7, "O": 15.6}}, "ground_state": {"method": "r²SCAN", "program": "our DFT code", "energy_above_hull_meV_per_atom": 0, "magnetic_order": "none"}, "run_times": {"this_property": ["Our DFT code, r²SCAN single point with Bader charges (12 atoms, 288 k-points): 17 s on 4 vCPUs (AMD EPYC)."]}}